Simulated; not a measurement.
{"fragment": "CCHC(CHC)CHC", "formula": "C7H3", "face": "Co(0001)", "about": "Part of a network of reactions for the thermal atomic layer deposition of Co on itself. The slab was cut from the crystal at rev-vdW-DF2's lattice (a = 2.478, c = 4.003 Å), and is 6.0 Å thick, with its lowest 50% of atoms held. It's a magnet in rev-vdW-DF2, with up to 1.7 μB on an atom, and the learned potentials that proposed its structures take no spin. In rev-vdW-DF2's tests of this slab with Cl, CO and an adatom, a finer k-mesh than the energies' moved an energy of adsorption by up to 0.02 eV (1.2%), a wider cell (where the site was the same) by 0.01 eV (0.7%), and more held layers by 0.02 eV (0.9%), where the percentages are of those energies' mean size. r²SCAN+rVV10 makes the clean slab a stronger magnet than rev-vdW-DF2 does (1.80 μB an atom against 1.67), and can stand apart on it: counted from CH₄ and H₂, it puts a C atom 0.67 eV higher, against at most 0.13 on the pure metals without spin.", "method": "Plane-wave PAW DFT. rev-vdW-DF2 made the structures and vibrations, from starts that learned potentials proposed, and r²SCAN+rVV10, optB88-vdW and RPBE are single points on those structures. optB88-vdW is close kin to rev-vdW-DF2, so their agreement shows little, and RPBE has no dispersion, so it binds large fragments too weakly. A star marks what is adsorbed. Each fragment is alone in its cell on a clean face, where a film that grows is crowded and rough. Energies are electronic, with no zero-point energy unless they say so. The slab is Co64, with its lowest 32 atoms held, in a cell of 0.85 nm² by 22.5 Å, with a dipole correction. Its k-mesh is 2×2 shifted for structures and 3×3 shifted for energies, which are extrapolated from a Gaussian smearing of 0.2 eV. Each energy had a search for lower electronic states. rev-vdW-DF2's also tested for a magnet, and the other methods have spin only where it found one. Free molecules and solids were relaxed in rev-vdW-DF2 too, in cells and meshes of their own, and each method has one cutoff for them and the slab. Atoms count as bonded within 1.22 times the sum of their covalent radii plus 0.1 Å, and hollows of different stacking aren't told apart. Wavenumbers are with the slab held still, so by the reduced mass the stretch of a bond to one of its atoms is too low, by up to about half where that atom is much the lighter.", "search": "The learned potential PET-MAD relaxed 112 starts, which were made by docking it at random sites. It then tried 96 changes to the lowest. Another learned potential relaxed 144 more starts. DFT relaxed 3 of the proposed structures.", "known_errors": ["Against 9 binding energies of H, O and small molecules on Ru, Rh and Ir, derived from measurements, the mean absolute error was 0.33 eV (29% of the mean size) in rev-vdW-DF2, 0.49 (43%) in r²SCAN+rVV10, 0.33 (29%) in optB88-vdW and 0.29 (25%) in RPBE. In rev-vdW-DF2, all of them were too strong. RPBE's error is mostly that of NH₃ and two alkanes, which it binds too weakly or not at all. In rev-vdW-DF2, 7 differences between them of over 0.2 eV (0.61 on average) were 25% off, and 100% had the right sign. So rev-vdW-DF2 missed our pass mark (0.2 eV and 25%, with differences under 50% off and 85% right in sign). Trends between faces are barely tested. No measured case had a halogen, a precursor or a large ligand, or was on Mo or a compound.", "A random 75 early fragments were searched again, about three times as hard and from another seed. In rev-vdW-DF2 that found a state over 0.1 eV lower (3% of a mean formation energy) in 6 of them, by at most 0.8 eV. The larger ones among them had had about 50 to 65 starts on PET-MAD, where later ones have 112."], "first_starts_that_became_something_else_on_PET-MAD": {"cyclo[C(CHC)CHCCCH]*": 7, "CHCC(CHC)CHC*": 3, "CCHC(CC)CHC* + H*": 2}, "formation_energy_eV": {"reaction": "7 CH4(g) → CCHC(CHC)CHC* + 12.5 H2(g)", "rev-vdW-DF2": 8.27, "r²SCAN+rVV10": 10.12, "optB88-vdW": 8.5, "RPBE": 11.16, "range": "2.89 eV, 30% of their mean size (1.85 eV without RPBE)", "signs": "agree"}, "in_rev-vdW-DF2": {"bonded": "C to 3 Co (×3); C to 1 Co (×3)", "bonds_to_the_slab_Å": {"C1–Co(s)": [1.87, 1.88, 1.92], "C2–Co(s)": [2.04], "C5–Co(s)": [2.09], "C7–Co(s)": [1.88, 1.9, 1.91], "C8–Co(s)": [2.02], "C10–Co(s)": [1.83, 1.87, 1.94]}, "own_bonds_Å": {"C1–C2": 1.42, "C2–C4": 1.48, "C4–C5": 1.48, "C5–C7": 1.43, "C4–C8": 1.45, "C8–C10": 1.42}, "bader_charge_e": -1.63, "bader_charges_e": {"C1": -0.48, "C2": -0.1, "C4": -0.05, "C5": -0.1, "C7": -0.51, "C8": -0.1, "C10": -0.47}, "work_function_eV": {"clean": 5.21, "with_it": 4.67}, "d_band_centre_of_the_bonded_atoms_when_clean_eV": -1.39, "moment_of_the_cell_μB": {"clean": 106.89, "with_it": 100.89}, "largest_move_of_a_slab_atom_Å": 0.16, "wavenumbers_cm-1": "195 239 304 316 391 423 435 442 495 510 524 543 592 598 693 746 762 785 862 1086 1133 1134 1165 1223 1253 1293 1336 3019 3026 3037", "poses_and_their_eV_above_it_on_the_structures_mesh": [["C to 3 Co (×3); C to 1 Co (×3)", 0.0], ["C to 3 Co (×3); C to 1 Co (×3)", 0.14], ["C to 3 Co (×3); C to 1 Co (×3)", 0.18]], "structure_Å": "C1 0.00 0.00 1.27; C2 1.13 -0.50 1.98; H3 1.10 -1.43 2.56; C4 2.38 0.29 2.00; C5 3.69 -0.39 2.06; H6 3.79 -1.28 2.69; C7 4.77 0.08 1.27; C8 2.28 1.73 1.97; H9 3.04 2.32 2.49; C10 1.22 2.31 1.23; Co(s) -1.34 -0.66 0.12; Co(s) -0.08 1.51 0.16; Co(s) 1.18 -0.73 -0.05; Co(s) 3.62 -0.72 -0.01; Co(s) 4.89 1.52 0.06; Co(s) 6.13 -0.66 0.15; Co(s) 2.45 1.50 -0.03; Co(s) 1.15 3.71 0.04"}, "doubts": ["Some of these results are doubtful; see the notes after them."], "notes_on_the_results": {"doubts": ["It changes the cell's moment by -6.0 μB in rev-vdW-DF2, but by -2.5 in r²SCAN+rVV10, so their magnetic states may differ."]}, "run_times": ["a search for a fragment's poses with the learned potential PET-MAD (74 atoms): 511 s on 16 vCPUs (AMD EPYC).", "relaxations with a learned potential, and not DFT (74 atoms): 22 s on one shared H100.", "rev-vdW-DF2 relaxation of a slab, 4 runs (64 to 74 atoms): 82 to 161 s each on 16 vCPUs (AMD EPYC, Intel Xeon).", "rev-vdW-DF2 single point on a slab, with a search for lower electronic states, 3 runs (64 to 74 atoms): 138 to 417 s each on 16 vCPUs (Intel Xeon).", "r²SCAN+rVV10 single point on a slab, with a search for lower electronic states, 2 runs (64 to 74 atoms): 241 to 529 s each on 16 vCPUs (AMD EPYC).", "optB88-vdW single point on a slab, with a search for lower electronic states, 2 runs (64 to 74 atoms): 277 to 458 s each on 16 vCPUs (Intel Xeon).", "RPBE single point on a slab, with a search for lower electronic states, 2 runs (64 to 74 atoms): 124 to 500 s each on 16 vCPUs (AMD EPYC, Intel Xeon).", "rev-vdW-DF2 force constants of an adsorbate by finite differences in the DFT code, 2 runs (74 atoms): 528 to 973 s each on 16 vCPUs (AMD EPYC)."]}